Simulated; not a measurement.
{"formula": "KNa2P3O9", "space_group": "P-1", "property": "point defect", "of": {"defect": "interstitial Na"}, "method": {"name": "r²SCAN supercell at one k-point, searched from several starting structures in PBEsol, corrected for its size, and set against HSE06's band edges", "program": "VASP 6.6.1, with our DFT code for the band edges and the permittivity, and pydefect 0.10.1 for the correction"}, "notes": ["Charges from +1 to −1 were calculated, in a supercell of 90 atoms whose images lie 10.8 Å apart. There, at one mean-value k-point, away from Γ, VASP relaxed seven defect structures with PBEsol, and then, with r²SCAN, the best at each charge that the defect held. A relaxation stops, often at its first step in the second functional, once it is predicted to gain under 4 meV more in the first or 8 meV in the second, and that gain is counted. One that runs out of steps may have up to 50 meV left. The size correction (after Kumagai and Oba) uses a static permittivity of 5.4 to 6.7 by axis.", "Only its likeliest places were calculated, so a lower one may have been missed. Only the nearest neighbours are listed, so longer bonds may be left out. HSE06 often makes so wide a gap too narrow, by a few tenths of an eV or, in the widest, by over 2 eV, so levels may lie further from one edge or both than is given, and one just inside the true gap may be missed. The edges' error also passes into the formation energies of charged states, and of those with a shallow or localised carrier.", "The remaining notes are on the crystal's structure and ground state.", "The gap in r²SCAN is typically 20 to 30% too narrow, by our tests."], "caution": "Some of these results are doubtful; see the notes after them.", "values": {"host_band_gap_eV": 7.16, "stable_charges": null, "transition_levels": [{"charges": "+1/0", "above_valence_band_eV": null, "below_conduction_band_eV": null}], "formation_energy_with_fermi_level_at_valence_band_top_eV": {"+1": -2.68, "0": null}, "formation_energy_with_fermi_level_in_mid_gap_eV": 0.9, "growth_for_these_energies": {"favours_the_defect": "most", "chemical_potentials_from_elements_at_0_K_eV": {"Na": -2.12}, "in_equilibrium_with": ["elemental P", "solid NaPO₃ from the Materials Project", "solid KNaP₂O₆ (structure by analogy)", "solid K₂Na₃P₃O₁₀ from the Materials Project"]}, "opposite_growth": {"chemical_potentials_from_elements_at_0_K_eV": {"Na": -3.99}, "in_equilibrium_with": ["O₂ gas at 1000 K and 1 bar", "solid KNaP₂O₆ (structure by analogy)", "solid K₂P₄O₁₁ from our own calculations"], "adds_to_formation_energy_eV": 1.88}, "unpaired_electrons": {"+1": 0, "0": 1}}, "structure": {"cell": {"a": 6.728, "b": 6.878, "c": 9.449, "alpha": 86.91, "beta": 70.04, "gamma": 75.55}, "sites": [["K", "2i", 0.1588, 0.4648, 0.1628], ["Na", "2i", 0.2274, 0.9273, 0.8294], ["Na", "2i", 0.2851, 0.2166, 0.4869], ["P", "2i", 0.237, 0.7448, 0.4763], ["P", "2i", 0.2931, 0.9547, 0.1942], ["P", "2i", 0.3746, 0.3877, 0.7811], ["O", "2i", 0.0623, 0.6496, 0.5671], ["O", "2i", 0.1492, 0.8723, 0.3503], ["O", "2i", 0.1576, 0.0042, 0.0963], ["O", "2i", 0.248, 0.2659, 0.7386], ["O", "2i", 0.2583, 0.5785, 0.8697], ["O", "2i", 0.3326, 0.867, 0.548], ["O", "2i", 0.3943, 0.1067, 0.2294], ["O", "2i", 0.4317, 0.5682, 0.3662], ["O", "2i", 0.479, 0.7483, 0.1264]], "relaxed_in": "r²SCAN", "starting_structure": "a measured one from the Crystallography Open Database"}, "ground_state": {"method": "r²SCAN", "program": "our DFT code", "energy_above_hull_meV_per_atom": 1, "magnetic_order": "none"}, "notes_on_the_results": {"notes": ["Aligned by the mean electrostatic potential, HSE06's valence-band top lies 0.84 eV below r²SCAN's, and its conduction-band bottom 0.29 eV above r²SCAN's, whose gap is 6.02 eV with the supercell's settings. Unless it is said below, a deep level stays put while those edges move, so its depth changes by that edge's shift.", "At a charge of +1, it has 4 O at 2.15 to 2.20 Å. At a charge of −1, it has 4 O at 2.09 to 2.29 Å, and 3 O atoms have moved 0.9 to 1.1 Å off their sites. At a charge of 0 the defect has the localised electron. 32% of its orbital is on one P, with 53% in all on three O nearby. The P's 4 bonds to O, of 1.48 to 1.62 Å, lengthen by between 0.03 and 0.70 Å. The P moves 0.23 Å relative to those neighbours.", "These energies put the crystal 1 meV per atom above its competing phases of other formulas, which is within the functional's error, so it is taken as level with them, which narrows the chemical potentials' range or fixes them. From its element at 0 K, whatever else that would form, it costs 2.12 eV less.", "The following capture's numbers are only for information, and aren't settled, since the energy of one of its two charges isn't. At a charge of 0 the defect can capture a hole from the valence-band top, which frees 4.81 eV. The atoms then move, by 5.6 amu^½ Å in mass-weighted distance, and give 3.66 eV to phonons, so the emission peaks at 1.15 eV. Of that relaxation, 0.46 eV is the correction for the cell's size, mostly for the ions' polarisation beyond it. The motion and its forces are only those within the cell. By the forces that set off that motion, the phonons' mean energy is 44 meV, and so the Huang–Rhys factor is 83. That makes the band 0.94 eV wide at half its height in the cold, and 1.14 eV at 300 K. The two states' parabolas cross 0.09 eV up, which is the classical barrier to capture without light. Any error in HSE06's gap passes into these energies.", "At a charge of −1 the defect has more electrons than its kind usually holds. The extra electrons may be trapped on the host's atoms beside it, and no run shows whether they would be lower if trapped far away.", "At a charge of 0 the electron is loosely trapped. In our tests such ones came out up to 1.1 eV deeper than in HSE06, so that charge's energy and levels aren't settled. A charge more negative than 0 would be unusual for this defect, and isn't counted. Whether a charge more negative than 0 is stable isn't known, since that turns on an energy that this method can't give.", "These numbers aren't settled, and are only for information. The charges that came out stable are +1, 0 and −1. With the Fermi level at the valence-band top, the formation energy came out at 2.13 eV at a charge of 0 and 8.46 eV at −1. A localised carrier's energy is from an orbital of the distorted cell without it, and moves with its band edge from r²SCAN to HSE06. Counted from the valence-band top, the runs put the level (+1/0) at 4.81 eV and the level (0/−1) at 6.33 eV.", "O₂ is taken as no richer than at 1000 K and 1 bar, and all else is at 0 K. With the Fermi level less than 2.68 eV above the valence-band top its energy is below zero, so it would form until it had pushed the Fermi level back."], "on_the_method": {"known_error": "This sort of defect wasn't checked systematically, but donors' levels deeper than 0.1 eV were 0.4 eV from measured ones on average, and anion vacancies' 0.6 eV; formation energies were 0.5 eV off for Schottky and Frenkel pairs, nearly all in halides, and a like calculation of neutral oxygen vacancies was 0.8 eV off."}}, "run_times": {"this_property": ["Our DFT code, r²SCAN single point (30 atoms, 24 k-points): 23 s on 4 vCPUs (AMD EPYC).", "Our DFT code, HSE06 single point with band energies (30 atoms, 18 k-points, bands at 3 k-points): 2.1 min on 16 vCPUs (AMD EPYC).", "Our DFT code, r²SCAN single point with band energies (30 atoms, 60 k-points, bands at 4 k-points): 13 s on 16 vCPUs (AMD EPYC).", "Our DFT code, r²SCAN DFPT Γ-point phonons, permittivity and Born charges with their ground state (30 atoms, 24 k-points, further k-points of its own for the field's response): 87 s on 16 vCPUs (AMD EPYC).", "pydefect, finite-size charge corrections, 14 runs: 2 to 3 s each on 4 vCPUs, summing to 34 s.", "Its runs, timed or not, include those on the perfect crystal, and any on an element, but not those behind its hull of competing phases."]}}